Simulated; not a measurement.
{"formula": "HgC3NH4Cl2", "space_group": "P-1", "property": "refractive index and optical absorption", "method": {"name": "r²SCAN+rVV10 by independent particles, moved to HSE06's gap, without excitons, local fields, phonons or spin–orbit coupling", "program": "dft", "known_error": "In our tests on three crystals of molecules or rare-gas atoms the refractive index was 6 to 9% too high, partly because their relaxed cells are denser than the measured ones."}, "notes": ["Local fields, which are strong in a molecule or a molecular ion, would lower the index most along its bonds, and can halve the birefringence. If p, d or f levels of Hg form a band edge, spin–orbit coupling mixes them, which can brighten a weak or forbidden transition, though not one that parity forbids, and can shrink the spread between polarisations.", "The onsets rest on HSE06's gap, which is too narrow in such crystals, and leave out excitons, which lower a real edge and so take back much of that error, or reverse it. In our two tests, that gap lay 0.3 and 0.4 eV above the measured edge of absorption.", "Coordinates of k are in the reciprocal axes of the conventional cell.", "The remaining notes are on the crystal's structure and ground state.", "In a crystal of molecules, the gap in r²SCAN+rVV10 was typically 35 to 45% narrower than by G₀W₀ in our tests."], "values": {"refractive_index_at_long_wavelengths": 1.83, "electronic_permittivity": 3.36, "refractive_index_at_589_nm": 1.87, "refractive_index_at_589_nm_by_polarisation": {"at 10° from a": 1.81, "at 31° from b": 1.83, "at 25° from c": 1.98}, "birefringence_at_long_wavelengths": 0.154, "birefringence_at_589_nm": 0.172, "abbe_number": 28, "onset_of_direct_absorption_at_1_per_μm_eV": 4.11, "onset_above_band_gap_eV": 0.16, "onset_of_direct_absorption_at_10_per_μm_eV": 4.71, "direct_absorption_at_589_nm_per_μm": 0, "efficiency_of_an_ideal_solar_cell_0.5_μm_thick_by_direct_absorption_percent": 0.0}, "structure": {"cell": {"a": 3.843, "b": 8.017, "c": 9.953, "alpha": 80.62, "beta": 86.34, "gamma": 80.18}, "sites": [["N", "2i", 0.0171, 0.3779, 0.1152], ["H", "2i", 0.083, 0.4111, 0.6765], ["H", "2i", 0.1038, 0.7868, 0.0079], ["H", "2i", 0.2535, 0.6991, 0.2443], ["H", "2i", 0.3492, 0.4768, 0.3091], ["Hg", "2i", 0.1337, 0.1245, 0.3101], ["C", "2i", 0.0565, 0.6579, 0.0048], ["C", "2i", 0.0751, 0.5363, 0.123], ["C", "2i", 0.1547, 0.5779, 0.2567], ["Cl", "2i", 0.3009, 0.7816, 0.5259], ["Cl", "2i", 0.3963, 0.0161, 0.819]], "relaxed_in": "r²SCAN+rVV10", "starting_structure": "a measured one from the Crystallography Open Database"}, "ground_state": {"method": "r²SCAN+rVV10", "program": "dft", "energy_above_hull_meV_per_atom": 227, "magnetic_order": "none"}, "notes_on_the_results": {"notes": ["Every transition is moved up by 1.07 eV, which makes the least direct gap 4.06 eV, as in HSE06. The band gap in HSE06 is 3.95 eV, and without phonons nothing is absorbed between the two.", "The transition across r²SCAN+rVV10's least direct gap, at the zone-boundary point k = (0.5, 0.5, 0.5), is weak: its Kane energy 2|p|²/m is 0.22 eV, as a mean over polarisations. The first transition at that point whose mean Kane energy is 1 eV or more lies 2.17 eV higher.", "Some polarisation reaches 1 per μm at 4.06 eV, and at 4.97 eV all of them do, a spread of 0.91 eV. The first polarisation lies at 29° from b and the last at 23° from a, 56° apart.", "Up to 11 eV, the mean ε₂, smoothed by 0.1 eV, has peaks of 2.1 at 5.0 eV, 4.0 at 6.3 eV, 4.9 at 7.5 eV and 3.2 at 8.9 eV."]}, "run_times": {"this_property": ["HSE06 single point with band energies (22 atoms, 36 k-points, bands at 6 k-points): 27 s on 16 vCPUs (AMD EPYC).", "r²SCAN+rVV10 single point with independent-particle optics (22 atoms, 64 k-points, 120 bands, k·p interpolation between the k-points): 19 s on 16 vCPUs (AMD EPYC).", "r²SCAN+rVV10 single point with independent-particle optics (22 atoms, 64 k-points, 1 k-point for the optics, 35 empty bands): 15 s on 16 vCPUs (AMD EPYC).", "Together these used 16 vCPU-minutes."]}}